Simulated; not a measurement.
{"reaction": "[Co(H₂O)₆]²⁺ + Br⁻ ⇌ [CoBr(H₂O)₅]⁺ + H₂O", "what": "Binding of Br⁻, to give Co(II) with 1 × bromide, at a net charge of +1", "ligand": {"name": "bromide", "as_a_neutral_molecule": "HBr", "SMILES_without_its_movable_protons,_and_with_its_donors_numbered": "[Br-:1]"}, "about": "An equilibrium in water at 25 °C and infinite dilution, of the sort that decides what wet etches, cleans and polishes dissolve and keep in solution. A complex here has one central atom, and is given in its lowest form found, with whatever number of bound waters that has. Ions and ligands are crossed to fill series, so many of these species would really precipitate, polymerise or react further, or form too slowly to be seen, and none of that is considered.", "series": ["Binding of Br⁻, to give M(II) with 1 × bromide, at a net charge of +1", "Binding of L, with a charge of −1, to give Co(II) with 1 × L, at a net charge of +1", "Binding of Br⁻, to give Co(II) with n × bromide, at a net charge of +2 − n"], "method": {"solvent": "There are two models of the water, both inside a continuum. The fuller one gives each solute 12 explicit outer waters, beyond any that are bound to its centre. The other has no outer waters. The continuum has no hydrogen bonds, and hydrates small or highly charged ions too weakly, so without outer waters a reaction that neutralises charge is often too favourable by many powers of ten.", "structures": "The learned potential OrbMol-v2, with a cheap continuum and corrections from DFT, searched the number of bound waters, the donors, the protons' places, the shape and the conformation. The lowest forms were then relaxed in B3LYP-D4 by PySCF, in C-PCM water with SMD's radii, with def2-SVP on H to F, def2-TZVP on heavier atoms (less the main groups' f functions), and diffuse functions on N, chalcogens and halogens. They were ranked by their free energy in ωB97M-V, the main method, less 8 kJ/mol for each bound water, which is our estimate of its gain from outer waters. The lowest was given outer waters, as were any close second and any likely form with one or two more bound waters, which may last only among outer ones. The lowest of those was then taken, by that method and the potential's vibrations, or by DFT's own where those were in doubt. It's used in every method. The model with no outer waters uses the form from which that cluster was begun, which needn't be its own lowest. Except under its clusters, a species is described below as it is with no outer waters.", "outer_waters": "The learned potential searched about 250 arrangements of the outer waters on that form, and B3LYP-D4 relaxed the whole of the likeliest cluster in which the solute keeps its protons and ligands. Its vibrations are from one-sided differences of DFT's forces, less the potential's estimate of their anharmonic error. A solute X has the chemical potential of X(H₂O)₁₂, less that of (H₂O)₁₂ at a twelfth of the liquid's concentration. One minimum so stands for the liquid's many arrangements. Bound waters may come off as it relaxes, which leaves more than 12 outer ones, and those further ones are subtracted at water's own chemical potential. The solute's conformation isn't searched again among the waters, so it may keep an inner hydrogen bond that they would really open. A free ligand, or an ion with only water's ligands, usually has the mean of two or three independent searches. Any CCSD(T) value with outer waters is ωB97M-V's, plus what CCSD(T) changes in the reaction without them, in which each proton is for this counted as H₃O⁺ less H₂O. There is none if a species has another form among the waters.", "free_energies": "All methods share the terms for nuclear motion: a rigid rotor with B3LYP-D4's unscaled harmonic vibrations, from differences of its forces, with Grimme's free-rotor entropy for modes under about 100 cm⁻¹. Small imaginary wavenumbers, which waters' nearly free turns often give, count as real. The terms include the spin's multiplicity and the symmetry number, which for a complex and its clusters is that of its donors on the nearest ideal polyhedron, halved if it's chiral and its ligand isn't. A linear complex has the whole molecule's, if that is larger. Other forms, conformers and orbital degeneracy aren't counted. Solutes are at 1 mol/L, and water is the pure liquid.", "energies": "Final energies are single points by PySCF, in the def2-TZVPD basis with density fitting, in SMD's continuum of water at 25 °C, with SMD18's radii for Br and I and at least 2 Å for each metal. Elements past Kr have def2's scalar-relativistic core potentials, and there is no other relativity, no spin–orbit coupling and no counterpoise correction. The second continuum is C-PCM, with 1.2 times the van der Waals radii (1.32 Å for H, and at least 2.4 Å for metals) and no surface tensions. The values in a vacuum are on the same structures. There most ions with two or more negative charges don't bind their last electrons, which only the basis holds in. Open shells are unrestricted. Several fillings of the centre's open shell were tried where its levels lie close.", "water": "With outer waters, a water molecule's chemical potential is the step from (H₂O)₁₂ to (H₂O)₁₃, by the means of about 16 searches of each. Without them, it's that of one molecule in the continuum, at 55.34 mol/L.", "properties": "Charges, spins and Wiberg's bond orders are of ωB97M-V's orbitals in SMD, in intrinsic atomic orbitals that are built on the free atoms' Hartree–Fock orbitals. The frontier levels are that calculation's too, where the lowest empty one is often a diffuse state, and the dipole is about the centre of mass.", "tests": "Of 464 species that were searched again with twice the starts, 13 came out over 14 kJ/mol lower with outer waters, which is 2.5 powers of ten in a constant, and 13 as much higher. The largest fall was 25 kJ/mol. Of 925 searches of outer waters on ions that had several, 1 ended over 25 kJ/mol above their middle one, or the lower of two. Such a stray is left out, but wouldn't be noticed in a complex with a ligand, which nearly always has only one. In 189 reactions with no outer waters, ωB97M-V/def2-QZVPPD was 2.9 kJ/mol from the main method on average (4.2% of their free energies' mean size). In 189 reactions with no outer waters, ωB97M-V by Psi4 was 0.9 kJ/mol from the main method on average (1.3% of their free energies' mean size).", "runs": "The runs below include those on rival forms, whose warnings needn't apply to the forms that are used."}, "results": [{"model": "with 12 outer waters", "equation": "[Co(H₂O)₆]²⁺ + Br⁻ ⇌ [CoBr(H₂O)₅]⁺ + H₂O", "known_error": "Against 553 binding constants that were measured, or follow from measured constants, ωB97M-V's values with 12 outer waters were 2.5 powers of ten off on average (50% of their mean size), with a mean error of +1.8. The other methods' average misses were: PBE0-D3(BJ) 3.3, r²SCAN-D4 2.9, CCSD(T) 2.5 (on 131). Between like-charged cases that differ only in the ion or the ligand, the 2741 changes were off by 67% of their measured mean size, and 92% of the 1754 of a power of ten or more had the right sign. Within one oxidation state, the 2708 changes were off by 67% of their measured mean size, and 92% of the 1736 of a power of ten or more had the right sign. The check of ωB97M-V, whose marks were 2 powers of ten, 50% and 85%, was missed. For the 270 with a ligand that we class, like this one, as binding by one donor, the mean error was +0.3, with a standard deviation of 1.9. For the 137 with this case's charges, the mean error was +1.3, with a standard deviation of 2.0. For the 52 with this ion, the mean error was +2.8, with a standard deviation of 2.4. For the 9 with this ligand, the mean error was −0.7, with a standard deviation of 1.3.", "scatter": "Independent searches of one solute's outer waters scatter by about 6 kJ/mol, which here is a standard deviation of about 1.3 in the value.", "log₁₀ K of binding": {"ωB97M-V": 0.4, "PBE0-D3(BJ)": 1.3, "r²SCAN-D4": 1.0}, "agreement": "The 3 methods agree in sign, and span 0.9. They share the structures and the model of the water, whose errors aren't in that spread."}, {"model": "with no outer waters", "equation": "[Co(H₂O)₆]²⁺ + Br⁻ ⇌ [CoBr(H₂O)₅]⁺ + H₂O", "known_error": "Against 553 binding constants that were measured, or follow from measured constants, ωB97M-V's values with no outer waters were 9.3 powers of ten off on average (185% of their mean size), with a mean error of +9.3. The other methods' average misses were: PBE0-D3(BJ) 10.0, r²SCAN-D4 10.1, LC-ωPBE-D3(BJ) 10.4, CCSD(T) 9.1 (on 188). Between like-charged cases that differ only in the ion or the ligand, the 2741 changes were off by 121% of their measured mean size, and 93% of the 1754 of a power of ten or more had the right sign. Within one oxidation state, the 2708 changes were off by 120% of their measured mean size, and 93% of the 1736 of a power of ten or more had the right sign. The check of ωB97M-V, whose marks were 2 powers of ten, 50% and 85%, was missed. For the 270 with a ligand that we class, like this one, as binding by one donor, the mean error was +6.9, with a standard deviation of 5.1. For the 137 with this case's charges, the mean error was +7.7, with a standard deviation of 4.2. For the 52 with this ion, the mean error was +7.8, with a standard deviation of 5.1. For the 9 with this ligand, the mean error was +8.0, with a standard deviation of 1.6.", "log₁₀ K of binding": {"ωB97M-V": 5.3, "PBE0-D3(BJ)": 5.8, "r²SCAN-D4": 5.9, "LC-ωPBE-D3(BJ)": 6.0}, "agreement": "The 4 methods agree in sign, and span 0.7, or 13% of ωB97M-V's value. They share the structures and the model of the water, whose errors aren't in that spread.", "in_another_continuum": {"ωB97M-V in C-PCM": 4.4}}], "free_energy's_parts_kJ_per_mol": {"ωB97M-V energy in a vacuum": -806.4, "ωB97M-V SMD solvation": 780.5, "B3LYP-D4 nuclear motion, with spin and symmetry": -4.4, "total with no outer waters": -30.4, "ωB97M-V change to the model with outer waters": 27.9, "total with 12 outer waters": -2.4}, "species": [{"species": "[Co(H₂O)₆]²⁺", "spin": "quartet", "spins_tried": ["quartet"], "ωB97M-V_⟨S²⟩": 3.754, "coordination_number": 6, "shape": "octahedral", "bonds_to_the_centre": [{"donor": "H₂O", "B3LYP-D4_lengths_Å": [2.112, 2.113, 2.113, 2.126, 2.126, 2.126], "ωB97M-V_bond_orders": [0.16, 0.16, 0.16, 0.16, 0.16, 0.16]}], "ωB97M-V_charges_e": {"Co": 1.44, "H₂O, on average": 0.09}, "ωB97M-V_spin_on_the_centre": 2.8, "most_positive_proton": {"on": "O", "ωB97M-V_charge_e": 0.436, "B3LYP-D4_bond_length_Å": 0.971}, "ωB97M-V_levels_eV": {"highest filled": -10.672, "lowest empty": 0.311}, "ωB97M-V_dipole_D": 8.37, "ωB97M-V_SMD_solvation_energy_kJ_per_mol": -928.8, "B3LYP-D4_zero_point_energy_kJ_per_mol": 384.8, "B3LYP-D4_symmetric_stretch_of_the_bonds_to_the_centre_cm⁻¹": 346, "symmetry_number": 24, "searched": {"relaxations by the learned potential": 396, "constitutions ranked by DFT": 13, "forms that DFT began to relax": 12}, "other_forms": [{"form": "[Co(H₂O)₅]²⁺", "spin": "quartet", "shape": "trigonal bipyramidal", "donors": {"H₂O": 5}, "free_energy_above_it_with_no_outer_waters_kJ_per_mol": {"ωB97M-V": 27.5, "PBE0-D3(BJ)": 23.6, "r²SCAN-D4": 29.8, "LC-ωPBE-D3(BJ)": 21.7}}], "its_clusters_with_outer_waters": [{"hydrogen_bonds_given_to_the_outer_waters": 12, "hydrogen_bonds_taken_from_them": 6, "ωB97M-V_charge_on_them_e": 0.52, "B3LYP-D4_bonds_to_the_centre_Å": {"H₂O": [2.138, 2.142, 2.143, 2.153, 2.156, 2.156]}, "ωB97M-V_chemical_potential_less_that_with_no_outer_waters_kJ_per_mol": -12.3}, {"hydrogen_bonds_given_to_the_outer_waters": 12, "hydrogen_bonds_taken_from_them": 3, "ωB97M-V_charge_on_them_e": 0.63, "B3LYP-D4_bonds_to_the_centre_Å": {"H₂O": [2.072, 2.134, 2.137, 2.148, 2.15, 2.172]}, "ωB97M-V_chemical_potential_less_that_with_no_outer_waters_kJ_per_mol": -23.4}, {"hydrogen_bonds_given_to_the_outer_waters": 12, "hydrogen_bonds_taken_from_them": 4, "ωB97M-V_charge_on_them_e": 0.59, "B3LYP-D4_bonds_to_the_centre_Å": {"H₂O": [2.073, 2.13, 2.151, 2.156, 2.162, 2.167]}, "ωB97M-V_chemical_potential_less_that_with_no_outer_waters_kJ_per_mol": -14.9}]}, {"species": "Br⁻", "spin": "singlet", "ωB97M-V_most_negative_donor's_charge_e": -1.0, "ωB97M-V_levels_eV": {"highest filled": -8.432, "lowest empty": 1.622}, "ωB97M-V_dipole_D": 0.0, "ωB97M-V_SMD_solvation_energy_kJ_per_mol": -253.0, "B3LYP-D4_zero_point_energy_kJ_per_mol": 0.0, "symmetry_number": 1, "its_clusters_with_outer_waters": [{"hydrogen_bonds_given_to_the_outer_waters": 0, "hydrogen_bonds_taken_from_them": 4, "ωB97M-V_charge_on_them_e": -0.25, "ωB97M-V_chemical_potential_less_that_with_no_outer_waters_kJ_per_mol": -22.8}, {"hydrogen_bonds_given_to_the_outer_waters": 0, "hydrogen_bonds_taken_from_them": 5, "ωB97M-V_charge_on_them_e": -0.27, "ωB97M-V_chemical_potential_less_that_with_no_outer_waters_kJ_per_mol": -19.4}, {"hydrogen_bonds_given_to_the_outer_waters": 0, "hydrogen_bonds_taken_from_them": 4, "ωB97M-V_charge_on_them_e": -0.24, "ωB97M-V_chemical_potential_less_that_with_no_outer_waters_kJ_per_mol": -23.0}]}, {"species": "[CoBr(H₂O)₅]⁺", "spin": "quartet", "spins_tried": ["quartet"], "ωB97M-V_⟨S²⟩": 3.755, "coordination_number": 6, "shape": "octahedral", "opposite_each_other": ["Br and H₂O", "H₂O and H₂O", "H₂O and H₂O"], "bonds_to_the_centre": [{"donor": "Br", "B3LYP-D4_lengths_Å": [2.541], "ωB97M-V_bond_orders": [0.29]}, {"donor": "H₂O", "B3LYP-D4_lengths_Å": [2.134, 2.138, 2.142, 2.151, 2.151], "ωB97M-V_bond_orders": [0.15, 0.15, 0.15, 0.14, 0.15]}], "ωB97M-V_charges_e": {"Co": 1.38, "Br": -0.8, "H₂O, on average": 0.08}, "ωB97M-V_spin_on_the_centre": 2.79, "most_positive_proton": {"on": "O", "ωB97M-V_charge_e": 0.433, "B3LYP-D4_bond_length_Å": 0.971}, "ωB97M-V_levels_eV": {"highest filled": -9.234, "lowest empty": 0.425}, "ωB97M-V_dipole_D": 14.82, "ωB97M-V_SMD_solvation_energy_kJ_per_mol": -370.6, "B3LYP-D4_zero_point_energy_kJ_per_mol": 324.0, "symmetry_number": 4, "searched": {"relaxations by the learned potential": 132, "constitutions ranked by DFT": 5, "forms that DFT began to relax": 6}, "other_forms": [{"form": "[CoBr(H₂O)₄]⁺", "spin": "quartet", "shape": "trigonal bipyramidal", "donors": {"Br": 1, "H₂O": 4}, "free_energy_above_it_with_no_outer_waters_kJ_per_mol": {"ωB97M-V": 11.7, "PBE0-D3(BJ)": 6.8, "r²SCAN-D4": 10.8, "LC-ωPBE-D3(BJ)": 6.0}}], "B3LYP-D4_harmonic_wavenumbers_cm⁻¹": "46 60 85 97 115 121 132 135 139 142 154 160 163 191 207 237 268 304 316 324 398 413 424 430 452 538 559 569 578 633 1576 1581 1583 1586 1594 3742 3746 3747 3750 3753 3818 3822 3824 3824 3829", "B3LYP-D4_atoms_Å": "Co 0.000 0.000 0.000; Br -1.123 -2.264 0.264; O 1.535 -0.420 1.422; O 1.232 -0.697 -1.608; O -1.529 0.620 -1.379; O -1.143 1.031 1.484; O 0.951 1.900 -0.335; H 1.906 -1.316 1.380; H 2.299 0.180 1.399; H 1.017 -1.603 -1.886; H 2.184 -0.707 -1.414; H -1.231 1.254 -2.053; H -1.927 -0.114 -1.874; H -2.067 0.739 1.555; H -0.783 0.961 2.383; H 1.913 1.925 -0.210; H 0.600 2.623 0.211", "its_clusters_with_outer_waters": [{"hydrogen_bonds_given_to_the_outer_waters": 10, "hydrogen_bonds_taken_from_them": 6, "ωB97M-V_charge_on_them_e": 0.38, "B3LYP-D4_bonds_to_the_centre_Å": {"Br": [2.64], "H₂O": [2.084, 2.147, 2.159, 2.168, 2.173]}, "ωB97M-V_chemical_potential_less_that_with_no_outer_waters_kJ_per_mol": -19.7}], "the_first_cluster's_B3LYP-D4_atoms_Å": "Co 0.000 0.000 0.000; Br -1.282 -2.204 0.683; O 1.469 -0.284 1.540; O 1.306 -1.052 -1.361; O -1.474 0.395 -1.420; O -1.203 1.252 1.306; O 1.066 1.798 -0.573; H 1.870 -1.196 1.560; H 2.233 0.324 1.401; H 1.344 -2.026 -1.204; H 2.249 -0.744 -1.343; H -1.468 1.269 -1.884; H -1.694 -0.289 -2.098; H -2.134 0.917 1.344; H -0.853 1.198 2.231; H 1.939 1.872 -0.120; H 0.549 2.605 -0.345; O -1.965 -1.383 -3.440; H -1.054 -1.243 -3.788; H -1.985 -2.307 -3.148; O 3.892 -0.179 -1.439; H 4.573 -0.865 -1.503; H 3.989 0.388 -2.251; O 3.937 1.434 -3.604; H 4.483 2.227 -3.491; H 3.001 1.755 -3.566; O 2.695 -2.685 1.495; H 2.279 -3.185 0.758; H 2.564 -3.236 2.282; O -0.854 3.640 0.035; H -1.135 2.904 0.630; H -0.786 4.434 0.586; O 1.257 2.016 -3.332; H 0.983 1.133 -3.669; H 1.254 1.908 -2.352; O -1.401 2.866 -2.611; H -1.235 3.317 -1.756; H -0.512 2.750 -3.006; O 1.287 -3.697 -0.673; H 0.365 -3.682 -0.346; H 1.358 -4.464 -1.263; O 0.616 -0.635 -3.975; H 1.226 -1.084 -4.580; H 0.918 -0.869 -3.062; O -3.661 0.074 1.243; H -3.236 -0.795 1.095; H -4.112 -0.013 2.097; O 0.057 0.759 3.665; H 0.697 0.318 3.059; H 0.550 1.488 4.070; O 3.433 1.400 0.683; H 3.817 0.851 -0.047; H 4.144 1.951 1.042"}], "run_times": ["a search by a learned potential (OrbMol-v2, with a cheap continuum), with single points by B3LYP-D4 in C-PCM water in PySCF, 3 runs (3 to 22 atoms): 18 to 286 s each on 8 vCPUs (AMD EPYC).", "relaxation of the likeliest forms by B3LYP-D4 in C-PCM water, in PySCF, 3 runs (20 to 22 atoms): 802 to 1,046 s each on 8 vCPUs (AMD EPYC, Intel Xeon).", "a search by a learned potential (OrbMol-v2, with a cheap continuum), with single points and forces by B3LYP-D4 in C-PCM water in PySCF, 2 runs (20 to 22 atoms): 264 to 357 s each on 8 vCPUs (AMD EPYC).", "relaxation of the likeliest forms by B3LYP-D4 in C-PCM water, in PySCF (3 atoms): 17 s on 4 vCPUs (AMD EPYC).", "vibrations by B3LYP-D4 in C-PCM water, in PySCF (3 atoms): 5 s on 4 vCPUs (AMD EPYC).", "def2-TZVPD single points in PySCF, in four functionals in SMD water, and in ωB97M-V also in C-PCM and a vacuum, 9 runs (1 to 19 atoms): 11 to 540 s each on 4 vCPUs (AMD EPYC).", "vibrations by B3LYP-D4 in C-PCM water, in PySCF, 4 runs (14 to 19 atoms): 234 to 448 s each on 16 vCPUs (AMD EPYC, Intel Xeon).", "a search of outer waters by a learned potential (OrbMol-v2, with a cheap continuum), 7 runs (37 to 55 atoms): 426 to 971 s each on 32 vCPUs (AMD EPYC).", "relaxation with outer waters by B3LYP-D4 in C-PCM water, in PySCF, 7 runs (37 to 55 atoms): 309 to 2,193 s each on 16 vCPUs (AMD EPYC, Intel Xeon).", "vibrations with outer waters by B3LYP-D4 in C-PCM water, in PySCF, 15 runs (37 to 55 atoms): 790 to 2,542 s each on 32 vCPUs (AMD EPYC, Intel Xeon).", "def2-TZVPD single points in PySCF, in three functionals in SMD water, 4 runs (53 to 55 atoms): 1,372 to 1,754 s each on 16 vCPUs (AMD EPYC, Intel Xeon).", "single point by B3LYP-D4 in C-PCM water, in PySCF (1 atoms): 13 s on 4 vCPUs (AMD EPYC).", "def2-TZVPD single points in PySCF, in three functionals in SMD water, 3 runs (37 atoms): 606 to 923 s each on 8 vCPUs (AMD EPYC)."]}